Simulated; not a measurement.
{"formula": "W2SeS3", "space_group": "Pm", "property": "Seebeck coefficient against doping and temperature", "of": {"carriers": "electrons"}, "method": {"name": "Boltzmann equation at a constant relaxation time, on HSE06's bands with spin–orbit coupling, as our own script fitted them to its levels and r²SCAN's", "program": "The DFT code and BoltzTraP2 26.3.1"}, "notes": ["BoltzTraP2 interpolated the bands from 599 k-points that symmetry leaves distinct, and misses further points near the edges by about 1 meV.", "Each mass is that of one parabolic band with as many electrons and the same conductivity or Seebeck coefficient.", "The values without an axis are for grains of all orientations side by side. In so low a symmetry the axes are the conductivity's principal ones, which are found anew at each doping and temperature.", "While one sign of carrier conducts, the coefficient depends on how the relaxation time changes with energy, and not on its length. The second set of values has scattering in proportion to the density of states, which in doped crystals missed measurements by more, nearly always falling short, and sometimes had the wrong sign.", "Doping only moves the Fermi level in the static crystal's bands, which is crude at 10²¹ per cm³. Phonon drag and polarons are left out, and whether the crystal can be so doped or so heated isn't calculated.", "The remaining notes are on the crystal's structure and ground state.", "The gap in r²SCAN+rVV10 is typically 20 to 30% too narrow, by our tests.", "With spin–orbit coupling a gap in r²SCAN+rVV10 is usually too narrow, so it needn't be nearer the real one than the gap without."], "caution": "Some of these results are doubtful; see the notes after them.", "values": {"net_doping_per_cm3": [1e+18, 1e+19, 1e+20, 1e+21], "seebeck_coefficient_microvolt_per_K": {"300 K": [-495, -302, -136, -63], "600 K": [-621, -424, -240, -114], "900 K": [-701, -504, -313, -154]}, "seebeck_coefficient_with_scattering_by_density_of_states_microvolt_per_K": {"300 K": [-400, -215, -81, -18], "600 K": [-520, -324, -146, -35], "900 K": [-590, -393, -204, -64]}, "seebeck_coefficient_by_axis_microvolt_per_K": {"best conducting": {"300 K": [-498, -306, -142, -66], "600 K": [-632, -435, -252, -117], "900 K": [-711, -513, -321, -156]}, "second": {"300 K": [-495, -303, -140, -67], "600 K": [-630, -434, -251, -118], "900 K": [-711, -514, -322, -157]}, "third": {"300 K": [-491, -297, -125, -48], "600 K": [-594, -397, -211, -99], "900 K": [-672, -475, -285, -143]}}, "conductivity_over_relaxation_time_1e18_per_ohm_m_s": {"300 K": [0.052, 0.52, 5.0, 42], "600 K": [0.048, 0.48, 4.6, 40], "900 K": [0.043, 0.43, 4.2, 37]}, "conductivity_over_relaxation_time_by_axis_1e18_per_ohm_m_s": {"best conducting": {"300 K": [0.054, 0.54, 5.3, 52], "600 K": [0.052, 0.52, 5.2, 49], "900 K": [0.049, 0.49, 4.9, 46]}, "second": {"300 K": [0.053, 0.53, 5.1, 50], "600 K": [0.051, 0.5, 5.0, 48], "900 K": [0.048, 0.48, 4.7, 44]}, "third": {"300 K": [0.05, 0.5, 4.7, 24], "600 K": [0.041, 0.4, 3.8, 24], "900 K": [0.032, 0.32, 3.0, 23]}}, "undoped_seebeck_coefficient_microvolt_per_K": {"900 K": -76}, "undoped_seebeck_coefficient_with_scattering_by_density_of_states_microvolt_per_K": {"900 K": 392}, "undoped_seebeck_coefficient_by_axis_microvolt_per_K": {"best conducting": {"900 K": -117}, "second": {"900 K": -100}, "third": {"900 K": 14}}, "undoped_conductivity_over_relaxation_time_1e18_per_ohm_m_s": {"900 K": 0.0012}, "undoped_conductivity_over_relaxation_time_by_axis_1e18_per_ohm_m_s": {"best conducting": {"900 K": 0.0013}, "second": {"900 K": 0.0013}, "third": {"900 K": 0.00096}}, "undoped_carriers_of_each_sign_per_cm3": {"900 K": 1.4e+16}, "fermi_level_above_the_conduction_band_bottom_eV": {"300 K": [-0.07, -0.01, 0.08, 0.26], "600 K": [-0.22, -0.1, 0.04, 0.24], "900 K": [-0.4, -0.22, -0.03, 0.2]}, "conductivity_mass_in_electron_masses": {"300 K": [0.54, 0.54, 0.56, 0.67], "600 K": [0.59, 0.59, 0.61, 0.7], "900 K": [0.65, 0.66, 0.67, 0.75]}, "seebeck_mass_in_electron_masses": {"300 K": [1.0, 1.0, 1.1, 2.2], "600 K": [1.3, 1.4, 1.5, 2.1], "900 K": [1.7, 1.7, 1.7, 2.1]}, "highest_power_factor_over_relaxation_time_1e10_W_per_m_K2_s": {"300 K": 17, "600 K": 52, "900 K": 88}, "doping_at_that_power_factor_per_cm3": {"300 K": 1e+21, "600 K": 1e+21, "900 K": 1e+21}, "seebeck_coefficient_at_that_power_factor_microvolt_per_K": {"300 K": -63, "600 K": -114, "900 K": -154}, "with_a_coefficient_of_at_least_100_microvolt_per_K": {"highest_power_factor_over_relaxation_time_1e10_W_per_m_K2_s": {"300 K": 10}, "doping_at_that_power_factor_per_cm3": {"300 K": 2e+20}, "seebeck_coefficient_at_that_power_factor_microvolt_per_K": {"300 K": -100}}, "gap_of_these_bands_eV": 1.39}, "structure": {"cell": {"a": 5.544, "b": 3.204, "c": 7.343, "beta": 120.31}, "sites": [["W", "1a", 0, 0, 0], ["W", "1b", 0.4943, 0.5, 0.9994], ["Se", "1a", 0.8442, 0, 0.2696], ["S", "1a", 0.5032, 0, 0.758], ["S", "1b", -0.0016, 0.5, 0.7539], ["S", "1b", 0.3274, 0.5, 0.2443]], "relaxed_in": "r²SCAN+rVV10", "starting_structure": "a calculated one from the Open Quantum Materials Database"}, "ground_state": {"method": "r²SCAN+rVV10", "program": "dft", "energy_above_hull_meV_per_atom": 3, "magnetic_order": "none"}, "notes_on_the_results": {"notes": ["The bands are r²SCAN's, corrected by a fit to HSE06's own levels at 66 k-points. Near the edges the fit misses a point that is left out of it by about 6 meV, on average.", "The bands have a gap of 1.39 eV, against a gap of 1.01 eV in r²SCAN with spin–orbit coupling.", "Within 0.3 eV of their bottom, the conduction bands have minima at a point near k = (0, 0.37, 0) (2 valleys, with one spin), at a point near k = (0.45, 0.18, −0.63) (4 valleys, with one spin, 0.03 eV higher), at a point near k = (0, 0.34, 0) (2 valleys, with one spin, 0.16 eV higher), at a point near k = (0, 0.33, 0) (2 valleys, with one spin, 0.22 eV higher) and further off at other points. Here k is in the reciprocal axes of the conventional cell. Valleys with a barrier of under 15 meV between them count as one. Where the coupling parts the spins, a valley that is named for a point may lie beside it.", "The undoped values hang on the gap, and the coefficient above all on the assumption that electrons and holes have the same relaxation time. At 900 K the two sets disagree even in its sign, so the bands alone don't settle it. At 900 K they hold only for a perfect crystal, since a real one's defects can outnumber so few carriers. At 300 and 600 K the gap is too wide for the sums to give them.", "The highest power factor is sought among the dopings of 10¹⁷ to 10²¹ per cm³ that give the coefficient the carriers' own sign, and leave the Fermi level within 0.5 eV of the gap. At 300, 600 and 900 K it is still rising at one of those limits. At 300 K its coefficient is under 100 μV/K in size, so the carriers' own conduction of heat would leave a poor thermoelectric.", "The remaining notes are on the crystal's structure and ground state.", "The crystal's relaxation moved far from the starting structure."], "on_the_method": {"known_error": "In our only tests with gaps over 1 eV in r²SCAN, on three oxides and TiCoSb, whose gaps reach 2.2 eV, it fell short of all 14 measured coefficients, typically by a third."}}, "run_times": {"this_property": ["r²SCAN single point, 2 runs (6 atoms): 7 s (72 k-points) and 13 s (320 k-points) on 4 vCPUs (AMD EPYC).", "r²SCAN single point with band energies, 2 runs (6 atoms, 72 k-points): 9 s (bands at 40 k-points) and 18 s (bands at 165 k-points) on 4 vCPUs (AMD EPYC).", "r²SCAN+SOC single point with band energies, 5 runs (6 atoms, 72 k-points): from 13 s (bands at 68 k-points) to 20 s (bands at 186 k-points) on 16 vCPUs (AMD EPYC), summing to 84 s.", "r²SCAN+SOC single point with band energies, 2 runs (6 atoms, 72 k-points): 18 s (bands at 8 k-points) and 21 s (bands at 18 k-points) on 4 vCPUs (AMD EPYC).", "Gaussian-process model of a hybrid's correction to the bands, 3 runs: 2 s each on 4 vCPUs (AMD EPYC), summing to 6 s.", "HSE06+SOC single point with band energies, 2 runs (6 atoms, 48 k-points, light settings): 73 s (bands at 20 k-points) and 82 s (bands at 28 k-points) on 16 vCPUs (AMD EPYC).", "BoltzTraP2, band interpolation and Boltzmann transport (6 atoms, 10 bands, 599 irreducible k-points): 8 s on 4 vCPUs (AMD EPYC).", "BoltzTraP2, band interpolation and search for valleys (6 atoms, 10 bands, 599 irreducible k-points): 6 s on 4 vCPUs (AMD EPYC).", "Together these used 71 vCPU-minutes."]}}